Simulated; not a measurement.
{"formula": "Cu5ZnGa2", "space_group": "I4/mmm", "property": "electric field gradients and quadrupole couplings", "method": {"name": "r²SCAN", "program": "dft", "known_error": "In our tests on 74 crystals, 83 quadrupole couplings of various elements lay typically 10% from the measured ones, and within 25% four times in five, though small ones can be far off."}, "notes": ["The gradients are for atoms at rest. Vzz is the tensor's principal value of largest size. A coupling is the size of eQVzz/h, for the isotope's tabulated quadrupole moment Q (Stone, IAEA, INDC(NDS)-0833, 2021). A site's number counts its element's sites in the structure's order."], "caution": "Some of these results are doubtful; see the notes after them.", "structure": {"cell": {"a": 5.417, "c": 6.793}, "sites": [["Cu", "2a", 0, 0, 0], ["Cu", "8f", 0.25, 0.25, 0.25], ["Zn", "2b", 0, 0, 0.5], ["Ga", "4c", 0, 0.5, 0]], "relaxed_in": "r²SCAN", "starting_structure": "a calculated one from the Alexandria database"}, "values": {"sites": {"Cu1": {"Vzz_1e21_V_per_m2": -1.13, "asymmetry": 0.0, "Vzz_axis": "along c", "isotope": "63Cu", "quadrupole_coupling_size_MHz": 6.0, "highest_NQR_line_MHz": 3.0}, "Cu2": {"Vzz_1e21_V_per_m2": -3.05, "asymmetry": 0.54, "Vzz_axis": "at 27° to its shortest bond (to Cu)", "isotope": "63Cu", "quadrupole_coupling_size_MHz": 16.2, "highest_NQR_line_MHz": 8.49}, "Zn": {"Vzz_1e21_V_per_m2": -1.1, "asymmetry": 0.0, "isotope": "67Zn", "quadrupole_coupling_size_MHz": 3.23, "highest_NQR_line_MHz": 0.97}, "Ga": {"Vzz_1e21_V_per_m2": -1.41, "asymmetry": 0.85, "isotope": "69Ga", "quadrupole_coupling_size_MHz": 5.83, "highest_NQR_line_MHz": 3.25}}}, "ground_state": {"method": "r²SCAN", "program": "dft", "energy_above_hull_meV_per_atom": 35, "magnetic_order": "none"}, "notes_on_the_results": {"notes": ["By Löwdin's projections, Cu1's d orbitals hold 9.77 electrons, and dxy + dx²−y² − (dxz + dyz)/2 − dz² is −0.03, with z along the axis of Vzz; Cu2's d orbitals hold 9.75 electrons, and dxy + dx²−y² − (dxz + dyz)/2 − dz² is −0.05, with z along the axis of Vzz. These counts move charge from anions to cations, so they compare only between sites with like neighbours, and to about 0.03 electron. A positive imbalance makes Vzz more positive, but uneven p orbitals, which aren't counted, often outweigh it.", "At Zn and Ga, a coarser mesh of k-points may change the gradient by up to a quarter, or by 0.04 × 10²¹ V/m² where it is small.", "Where the asymmetry is near 1, Vzz's sign and axis say little."]}, "run_times": {"this_property": ["r²SCAN single point with electric field gradients (8 atoms, 16×16×16 k-mesh): 18 s on 16 vCPUs (AMD EPYC).", "r²SCAN single point with electric field gradients (8 atoms, 2,000 k-points): 34 s on 4 vCPUs (AMD EPYC).", "r²SCAN single point (8 atoms, 10×10×10 k-mesh): 27 s on 4 vCPUs (AMD EPYC).", "Together these used 8.9 vCPU-minutes."]}}